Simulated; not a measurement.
{"formula": "BaYAgTe3", "space_group": "Cmcm", "property": "Bader charges", "method": {"name": "r²SCAN+rVV10, with Bader's analysis of the density", "program": "our DFT code", "known_error": "In our tests on over 100 crystals, our DFT code's and VASP's mean charges of an element differed by 0.01 e in the median, and by about 0.3 e at most, in perchlorates, where our DFT code's match a calculation with all the electrons."}, "notes": ["Sites are numbered by element in the order of the structure's list, and are given only where an element's atoms differ by 0.05 e or more.", "A Bader charge is not an oxidation state: in a salt it's usually smaller, and in an alloy it also counts how the atoms share the space.", "Our own script averages the atoms' charges, and gives any maximum of the density on a bond between two like atoms of a non-metal or metalloid to those atoms.", "The values leave out spin–orbit coupling.", "The remaining notes are on the crystal's structure and ground state.", "r²SCAN+rVV10 puts Cu's and Ag's filled d levels too high, so such a compound's gap is typically 0.6 to 1.1 eV too narrow, and can close.", "With spin–orbit coupling a gap in r²SCAN+rVV10 is usually too narrow, so it needn't be nearer the real one than the gap without."], "structure": {"cell": {"a": 4.505, "b": 14.956, "c": 11.418}, "sites": [["Ag", "4c", 0, 0.4683, 0.25], ["Ba", "4c", 0, 0.7552, 0.25], ["Y", "4a", 0, 0, 0], ["Te", "4c", 0, 0.0797, 0.25], ["Te", "8f", 0, 0.3608, 0.0509]], "relaxed_in": "r²SCAN+rVV10", "starting_structure": "a measured one from the Crystallography Open Database"}, "values": {"mean_charges_e": {"Ag": -0.01, "Ba": 1.42, "Y": 1.87, "Te": -1.1}, "charges_of_unlike_sites_e": {"Te1": -1.03, "Te2": -1.13}, "mean_basin_volumes_Å3": {"Ag": 22.1, "Ba": 28.3, "Y": 16.5, "Te": 41.8}}, "ground_state": {"method": "r²SCAN+rVV10", "program": "our DFT code", "energy_above_hull_meV_per_atom": 0, "magnetic_order": "none"}, "run_times": {"this_property": ["Our DFT code, r²SCAN+rVV10 single point with Bader charges (12 atoms, 120 k-points): 29 s on 4 vCPUs (AMD EPYC)."]}}